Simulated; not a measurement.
{"formula": "Na2ClF6", "space_group": "P2_1/c", "property": "electric field gradients and quadrupole couplings", "method": {"name": "r²SCAN", "program": "dft", "known_error": "In our tests on 74 crystals, none a known magnet or with a U, 83 quadrupole couplings lay typically 10% from the measured ones, but small ones can be far off, and in four salts with nearly degenerate d orbitals Fe's Mössbauer splittings were mostly 1.6 to 3 times too large."}, "notes": ["The gradients are for atoms at rest. Vzz is the tensor's principal value of largest size. A coupling is the size of eQVzz/h, for the isotope's tabulated quadrupole moment Q (Stone, IAEA, INDC(NDS)-0833, 2021). A site's number counts its element's sites in the structure's order.", "The gradients are those of the magnetic state, whose order, uneven filling of the orbitals or slight distortion can give a site a gradient or an asymmetry that the structure's symmetry forbids. Where it makes a site's atoms differ, the largest is given. An NQR line leaves out the hyperfine field of that order, which would split it.", "The remaining notes are on the crystal's structure and ground state.", "r²SCAN can choose the wrong magnetic order, or give one to a crystal that really has none."], "caution": "The crystal's structure or ground state is in some doubt; see the notes after the results.", "structure": {"cell": {"a": 5.902, "b": 5.573, "c": 8.476, "beta": 117.28}, "sites": [["Na", "4e", 0.3433, 0.1076, 0.7928], ["Cl", "2a", 0, 0, 0], ["F", "4e", 0.0519, 0.0547, 0.2217], ["F", "4e", 0.1947, 0.7373, 0.0709], ["F", "4e", 0.3839, 0.1964, 0.0718]], "relaxed_in": "r²SCAN", "starting_structure": "a calculated one from the Alexandria database"}, "values": {"sites": {"Na": {"Vzz_1e21_V_per_m2": 0.98, "asymmetry": 0.78, "isotope": "23Na", "quadrupole_coupling_size_MHz": 2.46, "highest_NQR_line_MHz": 1.35}, "Cl": {"Vzz_1e21_V_per_m2": -50.9, "asymmetry": 0.01, "Vzz_axis": "at 89° to its shortest bond (to F)", "isotope": "35Cl", "quadrupole_coupling_size_MHz": 101, "highest_NQR_line_MHz": 50.3}, "F1": {"Vzz_1e21_V_per_m2": 22.8, "asymmetry": 0.13}, "F2": {"Vzz_1e21_V_per_m2": 23.7, "asymmetry": 0.06}, "F3": {"Vzz_1e21_V_per_m2": 12.0, "asymmetry": 0.15}}}, "ground_state": {"method": "r²SCAN", "program": "dft", "energy_above_hull_meV_per_atom": 100, "magnetic_order": "antiferromagnetic", "kind_of_order_is_decided_in_this_method": false}, "notes_on_the_results": {"notes": ["Among the atoms of Cl, Vzz lies along 2 different directions.", "By Löwdin's projections, Cl's p orbital along the axis of Vzz holds 1.63 electrons, and the two across it 0.93 each on average. These counts move charge from anions to cations, so they compare only between sites with like neighbours, and to about 0.03 electron. In our tests such counts followed large changes of a gradient, but not always those of about 10%.", "The remaining notes are on the crystal's structure and ground state.", "The magnetic order is undecided, since the lowest states are too close to rank with confidence.", "The gap depends on the order: in r²SCAN and on the same k-points, another state, with a net moment of 1.0 μB per formula unit, has a gap that is 0.16 eV narrower.", "Where a spin is spread over several atoms, as here, the gap in r²SCAN was typically about half of HSE06's in our tests."]}, "run_times": {"this_property": ["r²SCAN single point with electric field gradients (36 atoms, 80 k-points, spin-polarised): 32 s on 16 vCPUs (Intel Xeon).", "r²SCAN single point (36 atoms, 80 k-points, spin-polarised): 47 s on 16 vCPUs (Intel Xeon).", "Together these used 21 vCPU-minutes."]}}